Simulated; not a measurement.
{"formula": "Pd6Ag5Te", "space_group": "Immm", "property": "orbital make-up of the electronic states", "method": {"name": "r²SCAN, with Löwdin's projections of the states", "program": "our DFT code", "known_error": "In our tests on 61 crystals, our DFT code and VASP agreed within 0.05 eV on a centre and 1 point on a share nine times in ten, but another choice of orbitals often changes a share by 10 to 60% of itself, and typically moves a centre by 0.1 eV, or by 0.3 for an early metal's d and 0.7 for a metal's p."}, "notes": ["Our DFT code projects the states on free atoms' orbitals, made orthogonal by Löwdin's method, and our own script averages over energy, so counts and shares are approximate.", "A shell's centre is the mean energy of the middle 80% of its filled states, over all its element's atoms, and its marks are the means around their 10% and 90% points. Its count includes its share of the bonds, so a formally empty shell has one too.", "Energies are from the Fermi level, and states are counted down to −12 eV, or −17 for Te 5s and Te 5p. A shell may have gaps between its marks, so its centre is a mean and needn't be a level. Weight in a distant band can pull a mark far out, and the centre too.", "Densities of states are of both spins, and are converged to about 5%, except beside narrow peaks and in dips. Those at the Fermi level are averaged over about 0.1 eV, so beside a steep edge they take in its tail.", "The rest of the states lies in shells that aren't named, such as most elements' outer s, or in no orbital, as between the atoms. Most metals' empty p shells aren't projected on, so their neighbours' counts and shares take in part of that weight.", "These states are calculated without spin–orbit coupling, which would split Te 5p."], "structure": {"cell": {"a": 4.324, "b": 7.184, "c": 12.756}, "sites": [["Pd", "4g", 0, 0.2735, 0], ["Pd", "8l", 0, 0.235, 0.3396], ["Ag", "2b", 0, 0.5, 0.5], ["Ag", "4i", 0, 0, 0.1591], ["Ag", "4j", 0.5, 0, 0.3113], ["Te", "2c", 0.5, 0.5, 0]], "relaxed_in": "r²SCAN", "starting_structure": "a calculated one from the Alexandria database"}, "values": {"filled_shells": {"Pd 4d": {"electrons_per_atom": 9.4, "centre_eV": -2.54, "lower_mark_eV": -4.9, "upper_mark_eV": -1.2}, "Ag 4d": {"electrons_per_atom": 9.9, "centre_eV": -4.37, "lower_mark_eV": -5.4, "upper_mark_eV": -2.3}, "Te 5s": {"electrons_per_atom": 1.7, "centre_eV": -12.88, "lower_mark_eV": -13.5, "upper_mark_eV": -4.8}, "Te 5p": {"electrons_per_atom": 3.9, "centre_eV": -5.46, "lower_mark_eV": -6.9, "upper_mark_eV": -1.0}}, "states_at_the_fermi_level_per_eV_per_atom": 0.29, "mean_states_per_eV_per_atom_in_ranges_from_the_fermi_level": {"−1.5 to 0 eV": 0.82, "−0.3 to 0 eV": 0.28, "0 to 0.3 eV": 0.34, "0 to 1.5 eV": 0.29}, "shares_at_the_fermi_level_percent": {"Pd 4d": 44, "Te 5p": 17, "Ag 4d": 7, "Te 5s": 2, "the rest": 31}, "states_at_the_fermi_level_per_eV_per_atom_of_its_element": {"Pd 4d": 0.26, "Ag 4d": 0.05, "Te 5s": 0.065, "Te 5p": 0.59}}, "ground_state": {"method": "r²SCAN", "program": "our DFT code", "energy_above_hull_meV_per_atom": 0, "magnetic_order": "none"}, "notes_on_the_results": {"notes": ["Within 1.5 eV of the Fermi level the density of states, per eV and atom and averaged over about 0.1 eV, is highest (2.24) at −1.45 eV. Within 1.5 eV of the Fermi level it is lowest (0.21) at +1.05 eV."]}, "run_times": {"this_property": ["Our DFT code, r²SCAN single point with density of states (12 atoms, 9×9×9 k-mesh, 16×16×16 k-mesh for the density of states): 62 s on 16 vCPUs (AMD EPYC)."]}}